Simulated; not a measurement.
{"fragment": "cyclo[CCHCHCHCH]", "formula": "C5H4", "covered_by": "Al*, 21 in the cell, or 15.3 a nm²", "face": "γ-TiAl(110)", "about": "Part of a network of reactions for the thermal atomic layer deposition of TiAl on itself. The slab was cut from the crystal at rev-vdW-DF2's lattice (a = 2.808, c = 4.064 Å), and is 8.4 Å thick, with its lowest 57% of atoms held and Al outermost. Its indices are those of the usual four-atom cell, whose a is √2 times that one. In rev-vdW-DF2 it had the lowest surface energy, by only 1 to 3%, of 8 endings of 5 low-index faces that aren't polar, each in its smallest cell, at chemical potentials midway between those of the film's equilibria with its two neighbouring solids. In rev-vdW-DF2's tests of this slab with Cl, CO and an adatom, a finer k-mesh than the energies' moved an energy of adsorption by up to 0.02 eV (1.3%), a wider cell (where the site was the same) by 0.02 eV (1.4%), and more held layers by 0.09 eV (6.0%), where the percentages are of those energies' mean size. The film is taken to be this form of the crystal, though it may grow in another, or be amorphous. The clean slab has no moment in rev-vdW-DF2, but r²SCAN+rVV10 has a magnetic state that is 5 meV an atom lower, which isn't used.", "method": "Plane-wave PAW DFT in our DFT code. rev-vdW-DF2 made the structures and vibrations, from starts that learned potentials proposed, and r²SCAN+rVV10, optB88-vdW and RPBE are single points on those structures. optB88-vdW is close kin to rev-vdW-DF2, so their agreement shows little. RPBE has no dispersion, so it binds large fragments too weakly, to the slab and to each other. A star marks what is adsorbed. Energies are electronic, with no zero-point energy unless they say so. PET-MAD ran with D3 dispersion. The slab is Al48Ti36, with its lowest 48 atoms held, in a cell of 1.37 nm² by 27.5 Å, with a dipole correction. Its k-mesh is 2×2 shifted for structures and 3×3 for energies, which are extrapolated from a Gaussian smearing of 0.2 eV. Each energy had a search for lower electronic states. rev-vdW-DF2's also tested for a magnet, and the other methods have spin only where it found one. In a bond or a structure the slab's atoms are marked (s) and the layer's (l), and z is from the slab's highest atom under the layer alone. Atoms count as bonded within 1.22 times the sum of their covalent radii plus 0.1 Å, and hollows of different stacking aren't told apart. Wavenumbers are with the slab held still, so by the reduced mass the stretch of a bond to one of its atoms is too low, by up to about half where that atom is much the lighter. The layer is held still too, so the stretch of a heavy atom's bond to one of its light atoms can be several times too low. The layer serves as the surface. Its atoms stay near their places in the lowest arrangement found in which all touch the slab, and none of the slab's moves by over about 1.8 Å. Each energy is taken against that layer alone. Whatever the equation names is added to the whole layer. Whether such a layer would form, or last at a process's temperature, isn't tested here.", "the_layer_alone_in_rev-vdW-DF2": {"copies_by_their_bonds": {"Al to 4 Al and 1 Ti": 12, "Al to 1 Al": 9}, "contacts_of_bonding_length_between_copies": {"Al–Al": 56}}, "known_errors": ["Against 9 binding energies of H, O and small molecules on Ru, Rh and Ir, derived from measurements, the mean absolute error was 0.33 eV (29% of the mean size) in rev-vdW-DF2, 0.49 (43%) in r²SCAN+rVV10, 0.33 (29%) in optB88-vdW and 0.29 (25%) in RPBE. In rev-vdW-DF2, all of them were too strong. RPBE's error is mostly that of NH₃ and two alkanes, which it binds too weakly or not at all. In rev-vdW-DF2, 7 differences between them of over 0.2 eV (0.61 on average) were 25% off, and 100% had the right sign. So rev-vdW-DF2 missed our pass mark (0.2 eV and 25%, with differences under 50% off and 85% right in sign). Trends between faces are barely tested. No measured case had a halogen, a precursor or a large ligand, or was on Mo or a compound.", "That check is of clean faces. Among spectators only two values were checked, water's binding among O on Ru and CO's barrier to burning among O on Rh (with 0.44 of a layer, against the measured 0.5), and the mean absolute error was 0.18 eV (20% of the mean size) in rev-vdW-DF2, 0.33 (37%) in r²SCAN+rVV10, 0.18 (21%) in optB88-vdW and 0.27 (30%) in RPBE. These are too few for a pass.", "A lower arrangement may exist. A fragment that is no step's reactant has seldom had such a start.", "Of 161 random states and tops on covered faces, a search twice as long from another seed found one lower by over 0.1 eV for 29 (18%), by 1.12 eV at most, and only a higher one for 25. It found one for 1 of the 2 that had none.", "In 14 random cases with no spin in the narrower cells, VASP's r²SCAN+rVV10 gave the saddles' heights over their two ends within 0.008 eV of this program's on average (1.0% of their mean size), and 0.04 eV at worst."], "search": "The learned potential PET-MAD relaxed 112 starts, and then 96 changes to the lowest. Another learned potential relaxed the lowest again, with more starts. DFT relaxed 5 of the proposed structures.", "reaction": "5 CH4(g) → cyclo[CCHCHCHCH]* + 8 H2(g)", "its_energy_eV": {"covered": {"rev-vdW-DF2": 5.26, "r²SCAN+rVV10": 5.94, "optB88-vdW": 5.2, "RPBE": 6.54, "range": "1.34 eV, 23% of their mean size (0.74 eV without RPBE)", "signs": "agree"}, "clean": {"rev-vdW-DF2": 5.81, "r²SCAN+rVV10": 6.64, "optB88-vdW": 5.81, "RPBE": 7.45}}, "rise_from_the_clean_face_eV": {"rev-vdW-DF2": -0.55, "r²SCAN+rVV10": -0.7, "optB88-vdW": -0.6, "RPBE": -0.92, "range": "0.37 eV, 53% of their mean size (0.15 eV without RPBE)", "signs": "agree"}, "in_rev-vdW-DF2": {"bonded": "C to 2 Al; C to 1 Al (×4)", "bonded_on_the_clean_face": "C to 2 Al and 1 Ti; C to 1 Al; C to 1 Al and 2 Ti; H to 1 Ti", "bonds_to_the_slab_Å": {"C1–Al(l)": [2.0, 2.22], "C2–Al(l)": [2.24], "C4–Al(l)": [2.32], "C6–Al(l)": [2.36], "C8–Al(l)": [2.3]}, "own_bonds_Å": {"C1–C2": 1.44, "C2–H3": 1.09, "C2–C4": 1.42, "C4–H5": 1.09, "C4–C6": 1.43, "C6–H7": 1.09, "C1–C8": 1.44, "C6–C8": 1.42, "C8–H9": 1.09}, "bader_charge_e": -1.57, "bader_charges_e": {"C1": -0.87, "C2": -0.25, "H3": 0.03, "C4": -0.21, "H5": 0.06, "C6": -0.19, "H7": 0.06, "C8": -0.21, "H9": 0.03}, "work_function_eV": {"the_layer_alone": 4.4, "with_it": 4.21}, "wavenumbers_cm-1": "75 155 161 202 205 297 573 615 782 789 842 849 861 871 1017 1024 1046 1125 1157 1266 1322 1380 1397 3088 3101 3123 3136", "structure_Å": "C1 0.00 0.00 4.25; C2 -1.10 0.85 4.62; H3 -2.16 0.61 4.48; C4 -0.61 2.08 5.15; H5 -1.22 2.92 5.48; C6 0.81 2.00 5.15; H7 1.50 2.78 5.48; C8 1.18 0.74 4.63; H9 2.20 0.40 4.47; Al(l) -0.03 -1.49 2.92; Al(l) 0.03 1.80 2.94"}, "run_times": ["a search for a fragment's layers with the learned potential PET-MAD (114 atoms): 3,559 s on 16 vCPUs (AMD EPYC).", "anneals by molecular dynamics, and relaxations with a learned potential, and not DFT (105 atoms): 98 s on one shared H100.", "relaxations with a learned potential, and not DFT, 2 runs (105 to 114 atoms): 1 to 17 s each on one shared H100.", "rev-vdW-DF2 relaxation of a slab in our DFT code, 10 runs (105 to 114 atoms): 56 to 611 s each on 16 vCPUs (AMD EPYC, Intel Xeon).", "rev-vdW-DF2 single point on a slab in our DFT code, with a search for lower electronic states, 5 runs (105 to 114 atoms): 67 to 2,000 s each on 16 vCPUs (AMD EPYC, Intel Xeon).", "a search for a fragment's poses with the learned potential PET-MAD (114 atoms): 883 s on 16 vCPUs (AMD EPYC).", "r²SCAN+rVV10 single point on a slab in our DFT code, with a search for lower electronic states, 2 runs (105 to 114 atoms): 162 to 927 s each on 16 vCPUs (AMD EPYC, Intel Xeon).", "optB88-vdW single point on a slab in our DFT code, with a search for lower electronic states, 2 runs (105 to 114 atoms): 51 to 167 s each on 16 vCPUs (AMD EPYC, Intel Xeon).", "RPBE single point on a slab in our DFT code, with a search for lower electronic states, 2 runs (105 to 114 atoms): 33 to 81 s each on 16 vCPUs (AMD EPYC, Intel Xeon).", "rev-vdW-DF2 force constants of an adsorbate by finite differences in our DFT code, 2 runs (114 atoms): 473 to 658 s each on 16 vCPUs (AMD EPYC, Intel Xeon)."]}